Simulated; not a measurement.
{"title": "Selective deposition: a molecule's loss from a full layer of hexyne [3-hexyne] on hydroxylated monoclinic ZrO₂(-111), with 4.5 bridging OH per nm², by H₂ [hydrogen]", "notation": "A star marks what is bound to the surface. Where an atom or a bond is called the face's, it may be the layer's.", "scope": "Only a few sorts of loss were searched, and “the by-product” is whatever leaves the layer. No other isomer of what leaves was searched.", "series": [{"series": "Selective deposition: a molecule's loss from a layer of hexyne [3-hexyne] on each surface, by H₂ [hydrogen]", "what_changes": "the surface"}, {"series": "Selective deposition: a molecule's loss from a layer of each inhibitor on hydroxylated monoclinic ZrO₂(-111), with 4.5 bridging OH per nm², by H₂ [hydrogen]", "what_changes": "the inhibitor"}, {"series": "Selective deposition: a molecule's loss from a layer of hexyne [3-hexyne] on hydroxylated monoclinic ZrO₂(-111), with 4.5 bridging OH per nm², by each co-reactant", "what_changes": "the co-reactant"}], "method": {"slab": "The slab was cut from the bulk crystal, with 3 trilayers, of which the lowest is held. Water was split on it, at places that were sought with the learned potential PET-MAD and ranked in r²SCAN+rVV10. Its back has the same ending, which is held too. It carries a layer of C₆H₁₁ from hexyne, held by C–O and C–Zr bonds, in place of some of the face's H (hexyne + H* → C₆H₁₁*), with 4 in the cell, or 3.0 per nm². Learned potentials proposed that packing, and it's full by our own criterion. For each sort of loss up to three molecules were tried, from the half that the potential finds better held (or the nearest pairs, for a disulfide), and the easiest is given. A weaker one may go sooner, and the last ones later. For this record DFT relaxed all but the 45 held atoms of the slab's 190 (Zr₃₆C₂₄H₅₂O₇₈), in a periodic cell of 11.97 by 12.18 Å at 114° (1.33 nm²) that is 30 Å high.", "dft": "Plane-wave PAW DFT, with a cutoff of 540 eV (around which the plane waves fade out), the Γ point alone, Gaussian smearing of 0.01 eV and a dipole correction. Each gas is one molecule in a box, at the same cutoff. Structures were converged on r²SCAN+rVV10's own forces, to 0.03 eV/Å unless a doubt says otherwise, by our optimiser, in which a learned potential only chooses the next point. Each energy is then a single point with a search for lower electronic states, magnetic ones included. The values in HSE06-D3(BJ), optB88-vdW, rev-vdW-DF2 and ωB97M-V are such single points on r²SCAN+rVV10's structures, and not those methods' own minima or saddles.", "search_for_poses": "The bound state is the lowest unreacted one that the searches for reactions met, so only places near the reacting sites were tried.", "search_for_reactions": "The sorts of reaction were chosen by rule, from the molecule's groups and the face's sites. Each was searched with the potential PET-MAD (PET-MAD-S 1.6, learned from r²SCAN without spin), with D3(BJ) added, from many docked starts at a few sites of each kind, by climbing from half-made bonds and by driving them. DFT followed the likeliest paths of the likeliest sorts, going by their tops and by how firmly their products are held. A product is its own path's, and a lower one may lie at another site. A saddle has a negative curvature in DFT, and was followed down on both sides. No barrier was searched for between the gas, the bound state and a path's own start. A lower path, or another reaction altogether, may exist.", "warnings": "The optimiser's points go through the program's interface for dynamics, which can warn of a trajectory's energy whenever the search jumps to an unrelated structure. A real change of electronic state at a given structure shows against its single point, and is then listed as a doubt.", "states": "All of these are r²SCAN+rVV10's, unless a key names another method. An atom's number is its place in the cell, and a bonded neighbour is any atom within about 1.3 times the sum of the covalent radii, which at a saddle can be a mere contact. Energies count from the surface before the step, with any arriving gas far away. An imaginary wavenumber is from DFT's curvature along a direction that the optimiser's model gave, so its size is a lower limit. A slab's gap and edges are those of the whole thin slab at its k-points, surface states and underside included, so they aren't the material's own. Where a molecule has no bound empty level, its LUMO is a state of its box. The dipole is the whole cell's, and is positive where its positive end is on top. Lists of vibrations hold the other atoms still, and so can give a smaller imaginary one. Positions are those of the molecule and the atoms that hold it, with the vacuum along +z."}, "known_errors": ["This method's transition states missed our check against measurements: r²SCAN+rVV10 put 18 of 19, mostly of small molecules on silicon and metals, lower against the gas than experiments do, and was off by 0.38 eV on average (76% of their mean size, or 3.7 decades in a rate at 250 °C), and rev-vdW-DF2 by 0.30 eV (59%). A second check judged r²SCAN+rVV10's mean errors by pass marks that we fixed beforehand. Its measurements are mostly of small molecules, and its desorptions mostly of weakly bound ones, near 200 K. The 55 free-energy barriers to desorption from metals were 22% off, mostly too high, which passes, but is no better than guessing one value for all (rev-vdW-DF2 was 30% off, mostly too low, and misses). Without Au and Ag r²SCAN+rVV10's error is 32%, which would miss. The 31 on bare oxides and graphite were 18% off, which passes (rev-vdW-DF2 was 29% off, and misses). The 20 prefactors of desorption were 1.5 decades off, mostly too high, which only just passes, but is no better than guessing one value for all. The 16 free-energy barriers to a first reaction on metals were 26% off, mostly too low, which misses (rev-vdW-DF2 was 26% off, mostly too low, and misses). The 14 free-energy barriers to a layer's decomposition on metals were 51% off, mostly too high, which misses, and is no better than guessing one value for all (rev-vdW-DF2 was 50% off, and misses). The worst was four times too high, in a perfect layer that left its fragments no free site, and 3 more layers gave no value. The 10 chances that a precursor reacts at a collision were 4.2 decades off, too high in 8, which misses, and is no better than guessing one value for all (rev-vdW-DF2 was 4.0 decades off, too high in 8, and misses). About half of those references are our estimates from the dose that saturates a face, whereas the calculation is for its best site. The 12 chances that H₂ or CH₄ reacts at a collision with a metal were 1.6 decades off, too high in 12, which passes (rev-vdW-DF2 was 1.0 decades off, too high in 10, and passes). The 43 full layers' densities were 27% off, which misses. On metals the outcome was right for 42 of 43 molecules that react on heating, and 18 of 27 that leave whole, which misses. Another 5 of its slowest cases hadn't ended. No rate was checked for a precursor of Mo, Ru or Hf, on a native oxide, or for any precursor on a layer.", "Outside the rates, energies are electronic ones, extrapolated to no smearing, with no zero-point, thermal or entropy terms and no spin–orbit coupling. They hold for this slab and coverage, and the slab's size wasn't varied for this case.", "The layer is one small, perfect patch, and its neighbours' rearranging adds noise to every energy. A molecule beside a gap, a step or an earlier loss may go much sooner. One that has made further bonds to the face or to its neighbours, which this layer leaves out, may go much later.", "These are calculated steps on ideal slabs, and no forecast of whether or where a film grows, even where the methods agree. A rule that we built on such steps called 22 of 50 published cases of selective deposition rightly (44%), where always saying “no selectivity” gets 25."], "doubts": ["The C₆H₁₂O that leaves is the enol. The ketone wasn't searched, and may leave sooner."], "binding": {"value": {"quantity": "adsorption energy, which is negative where it binds. With its sign turned it's the barrier to desorption, if none lies in the way of adsorption", "eV": {"r²SCAN+rVV10": -0.08, "HSE06-D3(BJ)": -0.08, "optB88-vdW": -0.07, "rev-vdW-DF2": -0.02, "ωB97M-V": -0.09}, "agreement": "The slab's 5 methods with dispersion agree on the sign, and span 0.07 eV, about a value near zero."}, "held_by": "no bond or hydrogen bond, going by distances", "shortest_distances_Å": {"its H to the face's Zr": 2.52}, "states": {"the surface alone": {"bonded_neighbours_Å": {"Zr100": "O79 1.98, O107 2.06, O94 2.07, O113 2.14, O109 2.20, O89 2.28"}, "bader_charges_e": {"Zr100": 2.63}, "gap_eV": {"r²SCAN+rVV10": 3.04, "HSE06-D3(BJ)": 3.9}, "band_edges_from_the_vacuum_eV": {"r²SCAN+rVV10": {"highest_filled": -4.81, "lowest_empty": -1.77}, "HSE06-D3(BJ)": {"highest_filled": -5.29, "lowest_empty": -1.39}}, "dipole_e_Å": 0.24}, "the free molecule": {"bonded_neighbours_Å": {"H191": "H192 0.74", "H192": "H191 0.74"}, "bader_charges_e": {"H191": 0.0, "H192": 0.0}, "homo_lumo_gap_eV": {"r²SCAN+rVV10": 10.91, "HSE06-D3(BJ)": 11.49}}, "the bound molecule": {"bonded_neighbours_Å": {"Zr100": "O79 1.99, O94 2.07, O107 2.07, O113 2.15, O109 2.21, O89 2.28", "H191": "H192 0.75", "H192": "H191 0.75"}, "bader_charges_e": {"Zr100": 2.64, "H191": 0.07, "H192": -0.07, "sum over the atoms from the gas": 0.0}, "gap_eV": {"r²SCAN+rVV10": 3.02, "HSE06-D3(BJ)": 3.88}, "dipole_e_Å": 0.27}}, "vibrations": {"method": "r²SCAN+rVV10, harmonic, with imaginary wavenumbers written as negative", "moving_atoms": "H2", "zero_point_energy_less_the_reactants_eV": 0.12, "wavenumbers_per_cm": [4228, 772, 445, 402, 289, 233]}, "positions_Å": "O79 -6.80 10.29 12.43; O89 -8.87 11.15 13.68; O94 -4.78 11.31 14.09; Zr100 -6.74 10.72 14.38; O107 -7.17 12.70 14.81; O109 -5.50 8.91 14.69; O113 -7.99 9.15 15.14; H191 -5.44 10.99 16.56; H192 -6.15 10.93 16.81"}, "reactions": [{"sort": "the group's replacement by the co-reactant", "equation": "C₆H₁₁O* + H₂ → C₆H₁₂O + H*", "reacting_bonds": {"where_the_path's_search_began": "at a Zr atom bonded to seven O, for the first molecule that was tried", "bonds_to_form": ["H192–O119", "H191–Zr97"], "bonds_to_break": ["H191–H192"], "bonds_free_to_break_or_stay": ["C143–Zr103", "O119–Zr97"]}, "outcome": "One saddle was found on the path.", "doubts": ["Some of these results are doubtful; see the notes after them."], "values": [{"quantity": "barrier, from the bound molecule to the highest saddle", "eV": {"r²SCAN+rVV10": 1.33, "HSE06-D3(BJ)": 1.25, "optB88-vdW": 1.31, "rev-vdW-DF2": 1.25, "ωB97M-V": 1.47}, "agreement": "The slab's 5 methods with dispersion span 0.22 eV, or 17% of r²SCAN+rVV10's value."}, {"quantity": "energy of the highest saddle, from the reactants apart", "eV": {"r²SCAN+rVV10": 1.25, "HSE06-D3(BJ)": 1.18, "optB88-vdW": 1.24, "rev-vdW-DF2": 1.23, "ωB97M-V": 1.38}, "agreement": "The slab's 5 methods with dispersion agree on the sign, and span 0.20 eV, or 16% of r²SCAN+rVV10's value."}, {"quantity": "reaction energy with all the products on the surface, from the reactants apart", "eV": {"r²SCAN+rVV10": 1.16, "HSE06-D3(BJ)": 1.0, "optB88-vdW": 1.14, "rev-vdW-DF2": 1.13, "ωB97M-V": 1.12}, "agreement": "The slab's 5 methods with dispersion agree on the sign, and span 0.16 eV, or 14% of r²SCAN+rVV10's value."}, {"quantity": "reaction energy with the by-product in the gas, from the reactants apart", "eV": {"r²SCAN+rVV10": 2.16, "HSE06-D3(BJ)": 2.02, "optB88-vdW": 2.26, "rev-vdW-DF2": 1.92, "ωB97M-V": 2.26}, "agreement": "The slab's 5 methods with dispersion agree on the sign, and span 0.34 eV, or 16% of r²SCAN+rVV10's value."}, {"quantity": "desorption energy of the by-product, which includes the surface's relaxation afterwards, with no barrier searched for", "eV": {"r²SCAN+rVV10": 1.0, "HSE06-D3(BJ)": 1.02, "optB88-vdW": 1.12, "rev-vdW-DF2": 0.79, "ωB97M-V": 1.14}, "agreement": "The slab's 5 methods with dispersion agree on the sign, and span 0.35 eV, or 35% of r²SCAN+rVV10's value."}], "states": [{"state": "the path's start", "is": "a minimum", "energy_eV": 0.61, "lengths_Å": {"H192–O119": 2.98, "H191–Zr97": 3.85, "H191–H192": 0.75, "C143–Zr103": 4.12, "O119–Zr97": 2.17}}, {"state": "the saddle", "is": "a saddle", "energy_eV": 1.25, "lengths_Å": {"H192–O119": 1.22, "H191–Zr97": 2.07, "H191–H192": 1.01, "C143–Zr103": 4.18, "O119–Zr97": 2.79}, "angles_deg": {"H191–H192–O119": 167, "Zr97–O119–H192": 53, "H192–H191–Zr97": 88, "O119–Zr97–H191": 52}, "imaginary_wavenumber_per_cm": 669, "bonded_neighbours_Å": {"Zr97": "O110 2.07, O89 2.12, O107 2.14, O95 2.18, O86 2.21, O77 2.23, H191 2.07, H192 2.27", "Zr103": "O82 2.00, O111 2.06, O86 2.14, O107 2.16, O117 2.18, O114 2.19", "O119": "H192 1.22, C144 1.35", "C143": "H140 1.08, C144 1.36, C142 1.51", "H191": "Zr97 2.07", "H192": "O119 1.22, Zr97 2.27"}, "bader_charges_e": {"Zr97": 2.62, "Zr103": 2.68, "O119": -1.21, "C143": -0.13, "H191": -0.46, "H192": 0.42}, "gap_eV": {"r²SCAN+rVV10": 2.94, "HSE06-D3(BJ)": 3.8}, "dipole_e_Å": 0.06}, {"state": "the path's end", "is": "a minimum", "energy_eV": 1.16, "lengths_Å": {"H192–O119": 1.0, "H191–Zr97": 2.01, "H191–H192": 1.52, "C143–Zr103": 4.2, "O119–Zr97": 2.97}, "bonded_neighbours_Å": {"Zr97": "H191 2.01, O110 2.07, O89 2.15, O107 2.16, O95 2.18, O86 2.20, O77 2.24", "Zr103": "O82 2.02, O111 2.08, O86 2.13, O107 2.17, O117 2.19, O114 2.19", "O119": "H192 1.00, C144 1.38", "C143": "H140 1.08, C144 1.34, C142 1.50", "H191": "Zr97 2.01", "H192": "O119 1.00"}, "bader_charges_e": {"Zr97": 2.59, "Zr103": 2.68, "O119": -1.21, "C143": -0.06, "H191": -0.58, "H192": 0.57}, "gap_eV": {"r²SCAN+rVV10": 2.99, "HSE06-D3(BJ)": 3.85}, "dipole_e_Å": 0.15}, {"state": "the surface after the step", "is": "a minimum", "lengths_Å": {"H191–Zr97": 2.0}, "bonded_neighbours_Å": {"Zr97": "H191 2.00, O110 2.06, O89 2.17, O95 2.18, O107 2.19, O86 2.20, O77 2.24", "Zr103": "O82 2.03, O111 2.11, O86 2.12, O117 2.18, O114 2.20, O107 2.22", "H191": "Zr97 2.00"}, "bader_charges_e": {"Zr97": 2.58, "Zr103": 2.68, "H191": -0.59}, "gap_eV": {"r²SCAN+rVV10": 3.04, "HSE06-D3(BJ)": 3.92}, "band_edges_from_the_vacuum_eV": {"r²SCAN+rVV10": {"highest_filled": -4.87, "lowest_empty": -1.82}, "HSE06-D3(BJ)": {"highest_filled": -5.36, "lowest_empty": -1.43}}, "dipole_e_Å": 0.23}, {"state": "the leaving gas", "is": "a molecule of C₆H₁₂O", "lengths_Å": {"H192–O119": 0.96}, "bonded_neighbours_Å": {"O119": "H192 0.96, C144 1.37", "C143": "H140 1.08, C144 1.34, C142 1.50", "H192": "O119 0.96"}, "bader_charges_e": {"O119": -1.15, "C143": -0.02, "H192": 0.57}, "homo_lumo_gap_eV": {"r²SCAN+rVV10": 5.02, "HSE06-D3(BJ)": 5.32}}], "vibrations_at_its_top": {"method": "r²SCAN+rVV10, harmonic, with imaginary wavenumbers written as negative", "moving_atoms": "C6H14O", "zero_point_energy_less_the_reactants_eV": 0.14, "wavenumbers_per_cm": [3256, 3194, 3159, 3139, 3111, 3096, 3091, 3077, 3038, 3028, 3027, 3021, 1704, 1634, 1604, 1509, 1499, 1489, 1479, 1476, 1466, 1392, 1389, 1364, 1347, 1331, 1309, 1300, 1283, 1220, 1134, 1094, 1074, 1072, 1053, 1043, 993, 981, 915, 831, 824, 811, 788, 758, 657, 653, 576, 488, 434, 336, 285, 270, 217, 196, 187, 168, 137, 115, 111, 100, 91, 81, -657]}, "positions_Å": {"the saddle": "O82 11.79 2.81 13.13; O86 8.95 3.68 13.43; Zr97 7.74 2.04 14.29; Zr103 10.73 3.61 14.62; O107 9.79 1.67 14.76; O111 12.04 5.19 14.50; O114 9.64 5.43 15.15; O117 12.37 2.68 15.72; O119 7.91 0.72 16.74; H140 10.44 1.46 16.90; C141 11.19 0.11 19.71; C142 11.32 -0.10 18.20; C143 10.21 0.52 17.38; C144 8.92 0.09 17.38; C145 8.47 -1.11 18.14; C146 7.71 -0.75 19.42; H147 10.39 -0.50 20.13; H148 10.96 1.15 19.94; H149 12.12 -0.16 20.22; H150 11.41 -1.17 17.99; H151 12.26 0.33 17.85; H152 7.84 -1.73 17.50; H153 9.35 -1.70 18.40; H154 8.34 -0.20 20.12; H155 7.36 -1.66 19.92; H156 6.84 -0.14 19.19; H191 8.09 2.85 16.17; H192 8.06 1.92 16.54", "the surface after the step": "O77 7.30 2.00 12.09; O82 11.73 2.80 13.17; O86 9.01 3.67 13.38; O89 8.11 0.06 13.68; O95 6.54 3.92 14.07; Zr97 7.74 2.11 14.28; Zr103 10.67 3.58 14.71; O107 9.76 1.57 14.92; O110 5.84 1.58 14.88; O111 12.04 5.17 14.55; O114 9.67 5.49 15.14; O117 12.35 2.63 15.71; H191 8.33 3.33 15.75"}, "notes_on_the_results": {"doubts": ["The path's start lies 0.68 eV above the adsorbed complex. No path up to it was converged, so a higher saddle may lie there."]}}, {"sort": "the group's removal with the co-reactant", "equation": "C₆H₁₁* + H₂ → C₆H₁₂ + H*", "reacting_bonds": {"where_the_path's_search_began": "with its hydrogen going to an O atom bonded to one C and one Zr, for the second molecule that was tried", "bonds_to_form": ["C127–H191", "H192–O118"], "bonds_to_break": ["H191–H192", "C127–O118"], "bonds_free_to_break_or_stay": ["C126–Zr105"]}, "outcome": "Two saddles were found on the path.", "reference": "Its energies count from another form of the surface, 0.05 eV below the prepared one in r²SCAN+rVV10, unlike the binding's. A barrier from the bound molecule, and the rates, take each state from its own form of the surface, and the plain difference of the two states' energies is 0.05 eV smaller.", "values": [{"quantity": "barrier, from the bound molecule to the highest saddle", "eV": {"r²SCAN+rVV10": 2.75, "HSE06-D3(BJ)": 2.68, "optB88-vdW": 2.68, "rev-vdW-DF2": 2.56, "ωB97M-V": 2.9}, "agreement": "The slab's 5 methods with dispersion span 0.34 eV, or 12% of r²SCAN+rVV10's value."}, {"quantity": "energy of the highest saddle, from the reactants apart", "eV": {"r²SCAN+rVV10": 2.67, "HSE06-D3(BJ)": 2.6, "optB88-vdW": 2.61, "rev-vdW-DF2": 2.54, "ωB97M-V": 2.81}, "agreement": "The slab's 5 methods with dispersion agree on the sign, and span 0.27 eV, or 10% of r²SCAN+rVV10's value."}, {"quantity": "reaction energy with all the products on the surface, from the reactants apart", "eV": {"r²SCAN+rVV10": -0.48, "HSE06-D3(BJ)": -0.54, "optB88-vdW": -0.49, "rev-vdW-DF2": -0.5, "ωB97M-V": -0.54}, "agreement": "The slab's 5 methods with dispersion agree on the sign, and span 0.06 eV, or 13% of r²SCAN+rVV10's value."}, {"quantity": "reaction energy with the by-product in the gas, from the reactants apart", "eV": {"r²SCAN+rVV10": 0.15, "HSE06-D3(BJ)": 0.15, "optB88-vdW": 0.32, "rev-vdW-DF2": 0.02, "ωB97M-V": 0.22}, "agreement": "The slab's 5 methods with dispersion agree on the sign, and span 0.30 eV, or 200% of r²SCAN+rVV10's value."}, {"quantity": "desorption energy of the by-product, which includes the surface's relaxation afterwards, with no barrier searched for", "eV": {"r²SCAN+rVV10": 0.63, "HSE06-D3(BJ)": 0.69, "optB88-vdW": 0.81, "rev-vdW-DF2": 0.52, "ωB97M-V": 0.76}, "agreement": "The slab's 5 methods with dispersion agree on the sign, and span 0.29 eV, or 46% of r²SCAN+rVV10's value."}], "notes": ["The search met a form of the surface 0.05 eV below the one that it began from, and energies count from the lower. A state that doesn't share that form may be too high by about as much."], "states": [{"state": "saddle 1", "is": "a saddle", "energy_eV": 2.67, "lengths_Å": {"C127–H191": 1.81, "H192–O118": 1.07, "H191–H192": 1.29, "C127–O118": 1.46, "C126–Zr105": 2.79}, "angles_deg": {"H192–H191–C127": 67, "O118–C127–H191": 80, "H191–H192–O118": 127, "C127–O118–H192": 87}, "imaginary_wavenumber_per_cm": 1272, "bonded_neighbours_Å": {"Zr105": "O84 2.08, O110 2.12, O85 2.16, O112 2.20, O115 2.20, O108 2.23, C126 2.79", "O118": "H192 1.07, C127 1.46, Zr98 2.23", "C126": "H123 1.09, C127 1.37, C125 1.51, Zr105 2.79", "C127": "C126 1.37, C128 1.50, O118 1.46", "H191": "none", "H192": "O118 1.07"}, "bader_charges_e": {"Zr105": 2.66, "O118": -1.21, "C126": -0.17, "C127": 0.39, "H191": -0.4, "H192": 0.53}, "gap_eV": {"r²SCAN+rVV10": 2.48, "HSE06-D3(BJ)": 3.2}, "dipole_e_Å": -0.01}, {"state": "the path's end", "is": "a minimum", "energy_eV": -0.48, "lengths_Å": {"C127–H191": 1.09, "H192–O118": 0.97, "H191–H192": 2.95, "C127–O118": 3.31, "C126–Zr105": 4.11}, "bonded_neighbours_Å": {"Zr105": "O84 2.10, O85 2.14, O110 2.15, O108 2.18, O112 2.21, O115 2.21, O118 2.33", "O118": "H192 0.97, Zr98 2.19, Zr105 2.33", "C126": "H123 1.09, C127 1.33, C125 1.50", "C127": "H191 1.09, C126 1.33, C128 1.50", "H191": "C127 1.09", "H192": "O118 0.97"}, "bader_charges_e": {"Zr105": 2.7, "O118": -1.27, "C126": -0.04, "C127": -0.05, "H191": 0.01, "H192": 0.57}, "gap_eV": {"r²SCAN+rVV10": 2.82, "HSE06-D3(BJ)": 3.7}, "dipole_e_Å": 0.15, "other_bonds_since_the_reactants": "Zr105–O118 formed"}, {"state": "the surface after the step", "is": "a minimum", "lengths_Å": {"H192–O118": 0.96}, "bonded_neighbours_Å": {"Zr105": "O84 2.10, O85 2.14, O110 2.15, O108 2.19, O112 2.21, O115 2.21, O118 2.33", "O118": "H192 0.96, Zr98 2.21, Zr105 2.33", "H192": "O118 0.96"}, "bader_charges_e": {"Zr105": 2.71, "O118": -1.26, "H192": 0.56}, "gap_eV": {"r²SCAN+rVV10": 2.8, "HSE06-D3(BJ)": 3.68}, "band_edges_from_the_vacuum_eV": {"r²SCAN+rVV10": {"highest_filled": -4.74, "lowest_empty": -1.95}, "HSE06-D3(BJ)": {"highest_filled": -5.25, "lowest_empty": -1.57}}, "dipole_e_Å": 0.12, "other_bonds_since_the_reactants": "Zr105–O118 formed"}]}], "rates": {"about": "Rates are by transition-state theory, from each named method's energies on r²SCAN+rVV10's structures, with a value for each temperature. The spread is the range of the methods' logarithms. rev-vdW-DF2 and optB88-vdW are close kin, so their agreement shows little. Gases are ideal, with their translation, rigid rotation, symmetry number and spin. Calculated vibrations are r²SCAN+rVV10's harmonic ones, of the whole molecule and of the surface's light atoms that it engages. A small imaginary one counts as real, and any under 50 cm⁻¹ is raised to that. Estimated vibrations come from a rule of ours, which turns a gas's rigid motions into soft vibrations and is fitted to calculated ones, so their prefactors are only typical ones. On 919 calculated states, most of them outside that fit, it misses the free energy's thermal part by 12% on average (about 13-fold in a rate at 280 °C), and by far more with bulky ligands, so it's shifted to match a like calculated state where there is one. Every site is taken to cover 0.2 nm², to match the calculated one, to ignore its neighbours and to trap each molecule that strikes it while it's empty. Desorption follows from that by detailed balance. “At once” marks a constant over kT/h, about 10¹³ s⁻¹, where this theory fails and no spread is given. A reaction's rate is how fast an unreacted site is converted for good, if that were its only reaction. A layer's group that leaves as a molecule counts as lost only once it's in the gas. The rate includes the wait for a molecule, so it can't exceed the collisions, and methods that all reach that limit may still differ on the barrier. Tunnelling, other conformers and a weakly bound molecule's free gliding are left out, so the spread isn't the whole error. These are single steps on an ideal face, and not rates of growth.", "celsius": [150, 250, 350, 450], "gas_pressure_Pa": 10, "log10_collisions_with_a_site_per_second": [5.3, 5.2, 5.2, 5.1], "the_whole_molecule": {"vibrations": "calculated", "entropy_of_adsorption_J_per_mol_K_at_250_C_and_1_bar": -106, "desorption": {"log10_rate_constant_per_second": {"r²SCAN+rVV10": ["at once", "at once", "at once", "at once"], "rev-vdW-DF2": ["at once", "at once", "at once", "at once"], "optB88-vdW": ["at once", "at once", "at once", "at once"], "HSE06-D3(BJ)": ["at once", "at once", "at once", "at once"], "ωB97M-V": ["at once", "at once", "at once", "at once"]}}, "log10_share_of_sites_taken_if_it_did_not_react": {"r²SCAN+rVV10": [-9.6, -9.6, -9.6, -9.5], "rev-vdW-DF2": [-10.3, -10.1, -10.0, -9.9], "optB88-vdW": [-9.7, -9.7, -9.6, -9.6], "HSE06-D3(BJ)": [-9.6, -9.6, -9.6, -9.6], "ωB97M-V": [-9.4, -9.4, -9.4, -9.4], "spread": [0.9, 0.7, 0.6, 0.5]}}, "reactions": [{"equation": "C₆H₁₁O* + H₂ → C₆H₁₂O + H*", "vibrations": "calculated", "over_its_transition_state_from_the_bound_molecule": {"log10_prefactor_per_second_at_250_C": 11.5, "arrhenius_activation_energy_eV_at_250_C": {"r²SCAN+rVV10": 1.29, "rev-vdW-DF2": 1.21, "optB88-vdW": 1.27, "HSE06-D3(BJ)": 1.22, "ωB97M-V": 1.44}, "log10_rate_constant_per_second": {"r²SCAN+rVV10": [-4.0, -1.0, 1.0, 2.4], "rev-vdW-DF2": [-3.0, -0.2, 1.6, 3.0], "optB88-vdW": [-3.7, -0.8, 1.2, 2.6], "HSE06-D3(BJ)": [-3.1, -0.3, 1.6, 2.9], "ωB97M-V": [-5.7, -2.4, -0.2, 1.4], "spread": [2.7, 2.2, 1.8, 1.6]}}, "log10_reverse_rate_constant_per_second": {"r²SCAN+rVV10": [12.5, 12.6, 12.6, 12.6], "rev-vdW-DF2": [12.5, 12.5, 12.6, 12.6], "optB88-vdW": [12.4, 12.5, 12.5, 12.5], "HSE06-D3(BJ)": [11.5, 11.7, 11.9, 12.0], "ωB97M-V": [10.5, 10.9, 11.2, 11.4], "spread": [2.0, 1.7, 1.4, 1.2]}, "desorption_of_its_by_product": {"log10_prefactor_per_second_at_250_C": 19.3, "arrhenius_activation_energy_eV_at_250_C": {"r²SCAN+rVV10": 0.9, "rev-vdW-DF2": 0.69, "optB88-vdW": 1.02, "HSE06-D3(BJ)": 0.91, "ωB97M-V": 1.04}, "log10_rate_constant_per_second": {"r²SCAN+rVV10": [8.6, 10.7, 12.0, 13.0], "rev-vdW-DF2": [11.1, 12.7, "at once", "at once"], "optB88-vdW": [7.1, 9.5, 11.0, 12.2], "HSE06-D3(BJ)": [8.4, 10.5, 11.9, 12.9], "ωB97M-V": [6.9, 9.3, 10.9, 12.0], "spread": [4.2, 3.4, null, null]}}, "log10_chance_that_a_colliding_molecule_reacts_before_it_leaves": {"r²SCAN+rVV10": [-22.8, -17.7, -14.4, -12.4], "rev-vdW-DF2": [-20.0, -15.8, -13.6, -12.1], "optB88-vdW": [-23.9, -18.6, -15.1, -12.7], "HSE06-D3(BJ)": [-21.1, -16.4, -13.5, -11.8], "ωB97M-V": [-24.0, -18.7, -15.3, -13.3], "spread": [4.0, 2.9, 1.8, 1.5]}, "log10_rate_per_site_per_second_if_it_were_the_only_reaction": {"r²SCAN+rVV10": [-17.5, -12.5, -9.2, -7.3], "rev-vdW-DF2": [-14.7, -10.6, -8.4, -7.0], "optB88-vdW": [-18.7, -13.4, -9.9, -7.6], "HSE06-D3(BJ)": [-15.8, -11.2, -8.3, -6.7], "ωB97M-V": [-18.7, -13.5, -10.1, -8.1], "spread": [4.0, 2.9, 1.8, 1.4]}}, {"equation": "C₆H₁₁* + H₂ → C₆H₁₂ + H*", "vibrations": "calculated and estimated", "over_its_transition_state_from_the_bound_molecule": {"log10_prefactor_per_second_at_250_C": 11.5, "log10_rate_constant_per_second": {"r²SCAN+rVV10": [-21.5, -15.2, -10.9, -7.8], "rev-vdW-DF2": [-19.3, -13.4, -9.4, -6.6], "optB88-vdW": [-20.7, -14.6, -10.4, -7.4], "HSE06-D3(BJ)": [-20.7, -14.5, -10.4, -7.4], "ωB97M-V": [-23.4, -16.7, -12.2, -8.9], "spread": [4.1, 3.3, 2.8, 2.3]}}, "log10_rate_per_site_per_second_if_it_were_the_only_reaction": {"r²SCAN+rVV10": [-31.1, -24.8, -20.5, -17.4], "rev-vdW-DF2": [-29.6, -23.5, -19.4, -16.5], "optB88-vdW": [-30.5, -24.3, -20.1, -17.0], "HSE06-D3(BJ)": [-30.3, -24.2, -20.0, -16.9], "ωB97M-V": [-32.8, -26.1, -21.6, -18.4], "spread": [3.2, 2.6, 2.2, 1.9]}}]}, "notes_on_the_results": {"doubts": ["Every OH bridges two Zr, whereas half of those on the like face of HfO₂ are terminal, so the two differ in their sites as well as their cation."]}, "run_times": ["r²SCAN+rVV10 relaxation, with the learned potential PET-MAD choosing the steps, 10 runs (173 to 192 atoms): 68 to 238 s each on 16 vCPUs (AMD EPYC, Intel Xeon).", "r²SCAN+rVV10 single point, with a search for lower electronic states, 18 runs (173 to 192 atoms): 170 to 947 s each on 16 vCPUs (AMD EPYC, Intel Xeon).", "r²SCAN+rVV10 relaxation of a molecule in the DFT code, with the learned potential PET-MAD choosing the steps, 3 runs (2 to 19 atoms): 13 to 82 s each on 8 vCPUs (AMD EPYC, Intel Xeon).", "r²SCAN+rVV10 single point of a molecule in the DFT code, with a search for lower electronic states, 3 runs (2 to 19 atoms): 18 to 194 s each on 8 vCPUs (AMD EPYC, Intel Xeon).", "search for the step's paths with the learned potential PET-MAD and D3(BJ), 2 runs (192 atoms): 4,196 to 11,259 s each on 32 vCPUs (AMD EPYC).", "r²SCAN+rVV10 search for saddles and their ends in the DFT code, with the learned potential PET-MAD choosing the steps, 2 runs (192 atoms): 2,282 to 2,700 s each on 16 vCPUs (AMD EPYC, Intel Xeon).", "anneals by molecular dynamics, and relaxations with a learned potential, and not DFT, 2 runs (173 to 174 atoms): 45 to 67 s each on one shared H100.", "rev-vdW-DF2 single point of a molecule in the DFT code, with a search for lower electronic states, 3 runs (2 to 19 atoms): 10 to 105 s each on 8 vCPUs (AMD EPYC, Intel Xeon).", "optB88-vdW single point of a molecule in the DFT code, with a search for lower electronic states, 3 runs (2 to 19 atoms): 10 to 99 s each on 8 vCPUs (AMD EPYC, Intel Xeon).", "HSE06-D3(BJ) single point of a molecule in the DFT code, with a search for lower electronic states, 2 runs (2 to 18 atoms): 9 to 99 s each on 8 vCPUs (AMD EPYC, Intel Xeon).", "ωB97M-V single point of a molecule in the DFT code, with a search for lower electronic states, 2 runs (2 to 18 atoms): 25 to 282 s each on 8 vCPUs (AMD EPYC, Intel Xeon).", "HSE06-D3(BJ) single point of a molecule in the DFT code, with a search for lower electronic states (19 atoms): 25 s on 16 vCPUs (AMD EPYC).", "ωB97M-V single point of a molecule in the DFT code, with a search for lower electronic states (19 atoms): 80 s on 16 vCPUs (AMD EPYC).", "rev-vdW-DF2 single point, with a search for lower electronic states, 2 runs (190 atoms): 66 to 173 s each on 16 vCPUs (AMD EPYC, Intel Xeon).", "optB88-vdW single point, with a search for lower electronic states, 2 runs (190 atoms): 65 to 68 s each on 16 vCPUs (AMD EPYC).", "HSE06-D3(BJ) single point, with a search for lower electronic states, 2 runs (190 atoms): 950 to 1,671 s each on 16 vCPUs (Intel Xeon).", "ωB97M-V single point, with a search for lower electronic states, 2 runs (190 atoms): 1,796 to 4,566 s each on 16 vCPUs (AMD EPYC, Intel Xeon).", "rev-vdW-DF2 single points on 4 structures in the DFT code, with a search for lower electronic states (192 atoms): 344 s on 16 vCPUs (Intel Xeon).", "optB88-vdW single points on 4 structures in the DFT code, with a search for lower electronic states (192 atoms): 234 s on 16 vCPUs (AMD EPYC).", "HSE06-D3(BJ) single points on 4 structures in the DFT code, with a search for lower electronic states (192 atoms): 2,828 s on 16 vCPUs (Intel Xeon).", "ωB97M-V single points on 4 structures in the DFT code, with a search for lower electronic states (192 atoms): 8,935 s on 16 vCPUs (Intel Xeon).", "rev-vdW-DF2 single points on 5 structures in the DFT code, with a search for lower electronic states (192 atoms): 1,371 s on 16 vCPUs (Intel Xeon).", "optB88-vdW single points on 5 structures in the DFT code, with a search for lower electronic states (192 atoms): 965 s on 16 vCPUs (Intel Xeon).", "HSE06-D3(BJ) single points on 5 structures in the DFT code, with a search for lower electronic states (192 atoms): 2,948 s on 16 vCPUs (AMD EPYC).", "ωB97M-V single points on 5 structures in the DFT code, with a search for lower electronic states (192 atoms): 24,820 s on 16 vCPUs (Intel Xeon).", "r²SCAN+rVV10 force constants by finite differences in the DFT code, 10 runs (173 to 192 atoms): 89 to 3,775 s each on 16 vCPUs (AMD EPYC, Intel Xeon).", "r²SCAN+rVV10 force constants by finite differences in the DFT code, 2 runs (2 to 19 atoms): 25 to 980 s each on 8 vCPUs (AMD EPYC, Intel Xeon)."]}